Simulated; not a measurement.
{"material": "amorphous SrTiO₃", "defect": "electrons trapped by the film itself, singly and as a closed-shell pair", "method": "These results are calculated by density functional theory, in the hybrid HSE06 unless a key names another functional. The film is modelled by 6 periodic cells, with no surface, which were chosen from 8 for a low energy and a wide gap. First the learned potential PET-MAD-S 1.6 quenched them from the melt at about 60 K/ps, with springs to keep hot anions from pairing. r²SCAN then aged each by keeping whichever of over 100 local disturbances lowered it, and r²SCAN+rVV10 relaxed it to zero stress. Plain r²SCAN then relaxed its atoms once more. Each site is one cell, with the deepest trap that was found in it at each charge. A pair can lie elsewhere than a single carrier, or switch several bonds, so U needn't be one trap's. Our plane-wave PAW DFT code relaxed each charge at fixed volume and spin, first in r²SCAN (500 eV) from distorted starts and from the neighbouring charges' structures, and then in HSE06 (450 eV) from the best of those, at Γ. Spin–orbit coupling and zero-point motion are left out. Charged cells have Kumagai and Oba's correction, and vertical levels that of Gake et al., both in our own code, with the film's dielectric constants from perturbation theory in r²SCAN, at Γ in one to three of its cells.", "known_error": "In our tests, mostly on vacancies, H and main-group guests in oxides and nitrides, a site's thermodynamic level in HSE06 moved by 0.05 eV in VASP at the same structures (root mean square), by 0.2 in a cell four times as large, and by 0.2 with 60% more starts, which moved a mean of six sites by 0.1. Most hardly moved, and a few by 1 eV or more. Those starts moved HSE06's vertical levels by 0.4 eV, and formation energies in both HSE06 and r²SCAN by 0.2, apart from two sites in Si₃N₄. Where we compared them, HSE06's gaps of such cells lay from about 1.5 eV under measured ones (SiO₂ and AlN) to about 1 over (Nb₂O₅), so whether a level near an edge is in a real film's gap isn't settled.", "check_against_measurements": "In HSE06, eleven vertical levels in amorphous oxides were 0.9 eV from measured absorption, photoemission and detrapping energies (root mean square), which misses our bar of 0.6, though an absorption also has the attraction that these leave out. The error in a change was 1.2 eV, against 2.1 for predicting none. HSE06's thermodynamic levels in two silicate glasses failed against redox potentials in melts: under 80% of pairs were in order, and changes were worse than predicting none. A melt compensates each charge and these cells don't, and the errors follow the defect's charge, by about 1 eV for each unit.", "definitions": "A level is the Fermi level at which two relaxed charges are equal in energy, whatever barrier lies between them. A vertical level keeps the atoms of its first charge, and has no attraction between electron and hole. Each method's edges are its own highest filled and lowest empty levels of the same cell with nothing added. They can be tail states, and they and the film's own traps can lie on the miscoordinated atoms that a fast quench leaves. U is the level at which a charge gains an electron less that at which it loses one. A carrier counts as spread if under about half of it lies in a sphere of 15 atoms' volume. So small a cell can't hold a shallow, hydrogen-like state. A state with no unpaired electron is spin-restricted. Each method has its own state of each charge, which is the lowest that it found, except that one with a spread carrier has to be 0.7 eV lower to count. Charges that weren't tried can be lower, as the film itself can trap further carriers. A bond is any contact within 0.45 Å of the covalent radii's sum that no third atom bridges at over 80°. An atom's spin or share is that in its Voronoi cell.", "charges_tried": ["0", "−1", "−2"], "site": "2 of 6", "the_host_cells_atoms_by_number_of_bonds_in_r2scan": {"O": {"3": 7, "4": 38, "5": 17, "6": 1}, "Sr": {"6": 3, "7": 11, "8": 7}, "Ti": {"5": 13, "6": 8}}, "structure_before_relaxing_made_from_the_r2scan_host": {"lattice_angstrom": [[11.534, 0.091, -0.098], [0.096, 11.229, 0.126], [-0.103, 0.135, 11.488]], "positions_angstrom": {"O1": [8.38, 7.95, 10.13], "O2": [4.61, 2.37, 6.83], "O3": [7.2, 2.28, 3.67], "O4": [6.76, 10.89, 2.74], "O5": [7.69, 5.24, 9.97], "O6": [11.36, -0.36, 6.58], "O7": [10.7, 9.31, 10.95], "O8": [5.67, 4.85, 3.62], "O9": [4.94, 5.02, 6.46], "O10": [11.54, 4.86, 2.62], "O11": [4.14, 9.87, 1.78], "O12": [8.51, 5.2, 7.33], "O13": [3.15, 4.48, 2.19], "O14": [4.56, 5.57, 9.33], "O15": [10.23, 6.51, 8.68], "O16": [1.41, 1.75, 7.36], "O17": [5.02, 7.64, 6.05], "O18": [3.76, 7.0, 0.78], "O19": [5.46, 4.65, 0.82], "O20": [0.33, 8.1, 3.6], "O21": [6.53, 7.17, 8.21], "O22": [9.81, 6.85, 0.97], "O23": [11.4, 7.83, 6.53], "O24": [1.62, 9.09, 1.48], "O25": [8.96, 10.91, 8.82], "O26": [3.19, 9.41, 5.49], "O27": [11.47, 4.99, 6.57], "O28": [7.62, 8.98, 4.73], "O29": [4.01, 6.8, 3.72], "O30": [1.6, 4.91, 4.54], "O31": [1.08, 2.58, 1.64], "O32": [8.16, 2.4, 9.45], "O33": [10.43, 3.26, 4.6], "O34": [7.47, 1.26, 6.22], "O35": [4.3, 1.91, 1.58], "O36": [8.81, 4.68, 2.22], "O37": [8.95, 0.12, 3.73], "O38": [-1.6, 1.86, 7.68], "O39": [2.69, 11.01, 11.24], "O40": [9.75, 9.31, 2.16], "O41": [7.08, 6.46, 5.16], "O42": [8.62, 1.1, 1.15], "O43": [3.93, 11.09, 7.53], "O44": [9.85, 6.05, 4.87], "O45": [2.6, 3.55, 10.88], "O46": [1.91, 8.58, 10.61], "O47": [6.22, 7.1, 2.01], "O48": [0.29, 2.51, 9.98], "O49": [0.62, 5.16, 0.01], "O50": [7.99, 9.84, 0.37], "O51": [10.23, 3.5, 0.21], "O52": [2.38, 2.31, 4.07], "O53": [5.19, 2.52, 10.67], "O54": [3.86, 8.23, 8.31], "O55": [6.14, 9.72, 6.91], "O56": [5.38, 0.42, 4.87], "O57": [0.51, 10.89, 3.69], "O58": [8.76, 8.02, 7.04], "O59": [0.46, 11.06, 9.52], "O60": [2.68, 6.05, 7.46], "O61": [5.0, 9.24, 10.86], "O62": [0.21, 11.08, 0.99], "O63": [6.3, 0.81, 8.45], "Sr64": [5.18, 9.21, 3.76], "Sr65": [6.05, 3.64, 8.62], "Sr66": [1.92, 0.25, 5.49], "Sr67": [8.41, 7.09, 3.1], "Sr68": [1.54, 6.69, 1.9], "Sr69": [2.83, 1.34, 9.32], "Sr70": [2.33, 0.44, 1.95], "Sr71": [2.2, 6.3, 9.93], "Sr72": [10.47, 1.81, 2.69], "Sr73": [7.65, 3.33, 0.41], "Sr74": [10.14, 9.52, 5.13], "Sr75": [10.64, 9.05, 8.55], "Sr76": [5.95, 6.85, 10.92], "Sr77": [9.91, 0.92, 10.69], "Sr78": [8.11, 4.1, 5.07], "Sr79": [2.45, 3.83, 6.55], "Sr80": [1.92, 7.34, 5.42], "Sr81": [4.8, 2.63, 3.85], "Sr82": [10.02, 4.0, 8.96], "Sr83": [5.58, 0.08, 0.41], "Sr84": [6.84, 9.65, 9.26], "Ti85": [10.31, 6.44, 6.81], "Ti86": [1.03, 10.15, 11.15], "Ti87": [4.27, 9.33, 6.96], "Ti88": [4.43, 6.47, 7.77], "Ti89": [-0.35, 4.73, 4.76], "Ti90": [0.15, 9.56, 2.52], "Ti91": [4.87, 5.97, 2.19], "Ti92": [7.12, 8.12, 6.22], "Ti93": [3.61, 8.89, 0.33], "Ti94": [4.18, 3.4, 11.87], "Ti95": [9.34, 8.48, 0.13], "Ti96": [5.41, 0.78, 6.79], "Ti97": [8.18, 6.44, 8.71], "Ti98": [11.46, 0.96, 7.76], "Ti99": [0.76, 3.48, 11.42], "Ti100": [7.25, 0.69, 4.36], "Ti101": [10.25, 5.04, 1.25], "Ti102": [8.2, 1.19, 8.06], "Ti103": [8.43, 10.74, 2.06], "Ti104": [5.31, 6.03, 5.0], "Ti105": [1.8, 3.7, 3.04]}}, "gap_in_hse06_ev": 5.0, "gap_in_r2scan_ev": 3.65, "levels": [{"charges": "0/−1", "above_valence_edge_in_hse06_ev": 4.17, "below_conduction_edge_in_hse06_ev": 0.83, "above_valence_edge_in_r2scan_ev": 3.54}, {"charges": "−1/−2", "above_valence_edge_in_hse06_ev": 5.27, "below_conduction_edge_in_hse06_ev": -0.27, "above_valence_edge_in_r2scan_ev": 4.17, "notes_on_hse06": ["Here it lies above the conduction edge, so charge −2 is at best metastable."]}, {"charges": "0/−2", "above_valence_edge_in_hse06_ev": 4.72, "below_conduction_edge_in_hse06_ev": 0.28, "above_valence_edge_in_r2scan_ev": 3.85}], "vertical_levels": [{"from_charge": "−1", "to_charge": "0", "above_valence_edge_in_hse06_ev": 2.91, "below_conduction_edge_in_hse06_ev": 2.09}, {"from_charge": "−2", "to_charge": "−1", "above_valence_edge_in_hse06_ev": 3.99, "below_conduction_edge_in_hse06_ev": 1.01}], "u_by_charge_in_hse06_ev": {"−1": 1.1}, "states_in_hse06": [{"charge": "0", "unpaired_electrons": 0, "lowest_of_the_charges_tried_at_fermi_levels": "below 4.17 eV", "unpaired_electrons_tried_in_either_method": [0], "starts": {"HSE06": 1, "r²SCAN": 2}, "largest_force_ev_per_angstrom": 0.025}, {"charge": "−1", "unpaired_electrons": 1, "carriers": "bound", "lowest_of_the_charges_tried_at_fermi_levels": "above 4.17 eV", "correction_included_in_hse06_ev": 0.1, "atoms_with_most_spin": [{"atom": "Ti91", "spin": 0.82, "bonds": "O at 1.81, O at 2.05, O at 2.07, O at 2.10, O at 2.23, O at 2.27 Å"}], "other_minima": [{"uncorrected_energy_over_this_in_hse06_ev": 0.23, "unpaired_electrons": 1}, {"uncorrected_energy_over_this_in_hse06_ev": 0.32, "unpaired_electrons": 1}], "unpaired_electrons_tried_in_either_method": [1], "starts": {"HSE06": 6, "r²SCAN": 6}, "largest_force_ev_per_angstrom": 0.014, "relaxed_positions_of_atoms_that_moved_over_0.15_angstrom": {"O8": [5.71, 4.74, 3.77], "O29": [3.93, 6.78, 3.85], "O34": [7.52, 1.11, 6.24], "O53": [5.09, 2.44, 10.57], "Sr68": [1.66, 6.71, 2.04]}}, {"charge": "−2", "unpaired_electrons": 0, "carriers": "bound", "correction_included_in_hse06_ev": 0.41, "trapped_pairs": [{"what": "a pair of electrons", "mainly_on": [{"atom": "Ti105", "share": 0.39, "bonds": "O at 1.83, O at 1.93, O at 1.98, O at 2.04, O at 2.38 Å"}, {"atom": "Ti89", "share": 0.27, "bonds": "O at 1.76, O at 2.00, O at 2.01, O at 2.05, O at 2.06 Å"}]}], "unpaired_electrons_tried_in_either_method": [0], "starts": {"HSE06": 1, "r²SCAN": 16}, "largest_force_ev_per_angstrom": 0.046, "relaxed_positions_of_atoms_that_moved_over_0.15_angstrom": {"O10": [11.46, 5.12, 2.58], "O13": [3.19, 4.62, 2.07], "O22": [9.65, 6.89, 0.93], "O33": [10.29, 3.19, 4.66], "Sr69": [2.72, 1.42, 9.41], "Ti85": [10.34, 6.33, 6.7], "Ti89": [-0.24, 4.54, 4.67], "Ti105": [1.79, 3.63, 3.18]}}]}